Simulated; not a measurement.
{"property": "XPS core-level shifts at a defect", "host": "wurtzite AlN", "formula": "AlN", "space_group": "P6_3mc", "defect": "Li on a site of Al next to Sc on a site of Al", "symbol": "Li_Al–Sc_Al(-2)", "charge": -2, "series": ["Core-level shifts of Li in wurtzite AlN", "Core-level shifts of Sc in wurtzite AlN", "Core-level shifts of the host's atoms around a guest on a site of Al next to Sc on a site of Al in wurtzite AlN"], "method": "Every value is calculated by DFT, and not measured, in the plane-wave PAW program VASP 6.6.1. The cell has 160 sites, on a lattice from r²SCAN in our DFT code, with one mean-value k-point, a cutoff of 410 eV and the PAW files Al_GW, Li_GW, N and Sc_sv. The start is the lowest state of this charge in an earlier search of many sites, shapes and spins, in r²SCAN and HSE06. Its relaxation is in the meta-GGA r²SCAN, as a closed shell. That state's bonds, charges and core levels are used to choose at most three atoms, within 5.5 Å of the defect. On that structure, r²SCAN, the screened hybrid HSE06 and the GGA PBEsol give each one's binding energy as the difference of two total energies (ΔSCF), without and with a whole core hole. Its electron leaves the cell, the valence electrons relax, and the atoms and the other core electrons are held. The hole has no spin, and there is no spin–orbit coupling. Such an energy holds a constant of the PAW file, so only its shift is given, from a reference in the same supercell. Our own code aligns each cell with the perfect one by its far atoms' core levels, and takes out the potential of a charged defect's images, as Kumagai and Oba's point charges (Phys. Rev. B 89, 195205) in the crystal's calculated static permittivity. Bader charges are from critic2, with the smooth valence density summed in the whole density's basins, so they can differ from all-electron ones. The warm-ups start from neutral atoms' density, which in a charged cell draws a harmless warning from VASP's mixer (BRMIX).", "definitions": "A positive shift is to a higher binding energy. It's that between two peaks of one sample, with one Fermi level, in the limit of few defects. A defect that moves the Fermi level also moves all the peaks together, which isn't counted. A charged defect's own potential is counted, with no screening by free carriers or by a nearby defect of the other sign. The initial-state part is from the Kohn–Sham core level in the ground state, and the screening part is the rest, which is negative where the electrons screen the hole better than at the reference. The final state is the one that an SCF with a closed shell reached, and there are no satellites, widths or intensities. Few atoms lie beside a dilute defect, so a shift doesn't show that its peak could be seen. A small v is a vacancy.", "lab_check": "This method missed its lab check, whose mark was a mean miss of 25%. On 36 shifts of a host's atom with one or two known bonds changed, r²SCAN's mean miss was 0.63 eV, or 56% of the measured shifts' mean size (59% in HSE06 and 52% in PBEsol). Of the 34 that were measured at 0.3 eV or more, it gave 33 the right sign and 1 almost no shift, but it gave the smaller shift of Si–H in silicon the wrong sign. All are lines of O, C, Si, Ge or As, so no metal's line was checked, and none was measured at a lone defect in a bulk crystal. They are of the same bond at a surface, at an interface or in a film, where its strain, screening and charge differ. Our shift was too large in 13 of the 14 where our defect was charged (mostly O–H), and too small in 15 of the 22 where it was neutral. On 6 shifts between two forms of a guest, mostly in heavily doped or implanted samples, r²SCAN's mean miss was 2.55 eV (89%), with every sign right. Most of that miss is from two shifts in SiO₂ between forms of opposite charge, which it made about 2.5 times too large.", "known_error": "In our tests in r²SCAN, a cell about twice as large moved 35 shifts at 16 charged defects by a mean 0.02 eV (1.5% of their mean size) and at most 0.08, and 12 shifts at 6 neutral ones by a mean 0.04 eV (6%) and at most 0.15, at a deep defect in silicon. A cutoff of 600 eV with harder PAW files for the light elements moved 20 shifts by a mean 0.01 eV (0.7%). Like atoms' core levels in the perfect cells differ by up to 0.04 eV, and mostly by under 0.01, so a shift of under 0.1 eV means little. Searching 61 defects again, with three times the random moves, found a lower state at 7 of their 183 stable charges (4%).", "lines": [{"line": "Li 1s", "atom": "Li1", "which": "the defect's own Li", "neighbours_in_r²SCAN": "4 N at 2.00 to 2.06 Å", "Bader_charge_in_r²SCAN_e": 0.83, "against": "the line of Li_Al(-2) in the same crystal", "shift_eV": {"r²SCAN": 0.07, "HSE06": 0.06, "PBEsol": 0.07}, "agreement_between_methods": "The three methods agree that it's within 0.1 eV of zero. They span 0.01 eV.", "parts_in_r²SCAN_eV": {"initial_state": 0.11, "screening": -0.04}, "alignment_and_images_included_in_r²SCAN_eV": 0.02, "reference_sites_in_r²SCAN": [{"neighbours": "4 N at 2.02 to 2.06 Å", "Bader_charge_e": 0.83}]}, {"line": "Sc 2p", "atom": "Sc2", "which": "the defect's own Sc", "neighbours_in_r²SCAN": "5 N at 1.96 to 2.85 Å", "Bader_charge_in_r²SCAN_e": 1.83, "against": "the line of Sc_Al(0) in the same crystal", "shift_eV": {"r²SCAN": -1.27, "HSE06": -1.29, "PBEsol": -1.25}, "agreement_between_methods": "The three methods agree on the sign. They span 0.04 eV, or 3% of their mean size.", "parts_in_r²SCAN_eV": {"initial_state": -1.25, "screening": -0.02}, "alignment_and_images_included_in_r²SCAN_eV": -0.89, "reference_sites_in_r²SCAN": [{"neighbours": "4 N at 2.04 to 2.08 Å", "Bader_charge_e": 1.85}]}, {"line": "N 1s", "atom": "N3", "which": "the N whose bonds the defect changes most, or one of several such, which is on or near a site of its own, 2.0 Å from the nearest part of the defect", "neighbours_in_r²SCAN": "2 Al at 1.80 Å, 1 Sc at 1.96 Å and 1 Li at 2.05 Å", "Bader_charge_in_r²SCAN_e": -2.15, "against": "the line of N in the perfect crystal", "shift_eV": {"r²SCAN": -2.34, "HSE06": -2.37, "PBEsol": -2.23}, "agreement_between_methods": "The three methods agree on the sign. They span 0.14 eV, or 6% of their mean size.", "parts_in_r²SCAN_eV": {"initial_state": -2.08, "screening": -0.26}, "alignment_and_images_included_in_r²SCAN_eV": -0.88, "reference_sites_in_r²SCAN": [{"neighbours": "4 Al at 1.89 to 1.90 Å", "Bader_charge_e": -2.4}]}], "structure_in_r²SCAN": {"shape": "One Li lies on a 4-fold site of Al, with 4 N at 2.00 to 2.06 Å. One Sc lies on a 4-fold site of Al, with 5 N at 1.96 to 2.85 Å. Those two atoms are 2.96 Å apart.", "largest_force_eV_per_Å": 0.01, "triplet_above_the_closed_shell_at_this_structure_and_k_point_eV": 4.9, "nearest_and_most_shifted_atoms": {"columns": "atom, x, y and z (Å from the defect's middle), Bader charge (e), and initial-state shift (eV; Al 2p, Li 1s, N 1s and Sc 2p) from its own site in the perfect crystal, or for one of the defect's own atoms from its reference", "rows": ["Li1 0.790 0.458 -1.165 +0.83 +0.11", "Sc2 -0.789 -0.458 1.165 +1.83 -1.25", "N3 0.887 0.516 0.877 -2.15 -2.08", "N4 2.415 -0.542 -1.777 -2.35 -2.08", "N5 0.744 2.371 -1.777 -2.35 -2.06", "N6 -0.934 -0.541 -1.683 -2.35 -1.64", "N7 -2.531 0.539 0.692 -2.27 -1.23", "N8 -0.803 -2.470 0.689 -2.28 -1.24", "N9 -0.823 -0.475 3.309 -2.29 -0.99", "Al10 -2.400 0.445 -1.185 +2.40 -1.20", "Al11 -0.819 -2.304 -1.187 +2.39 -1.19", "Al12 -0.803 -0.462 -3.540 +2.39 -0.87", "Al13 2.295 -0.468 -3.594 +2.39 -1.12", "Al14 0.745 2.227 -3.595 +2.39 -1.10", "Al15 3.827 0.414 -1.158 +2.40 -1.17", "Al16 2.278 3.117 -1.157 +2.40 -1.16", "Al17 2.332 -0.457 1.328 +2.40 -1.20"]}, "references": {"Li_Al(-2)": "One Li lies on a 4-fold site of Al, with 4 N at 2.02 to 2.06 Å.", "Sc_Al(0)": "One Sc lies on a 4-fold site of Al, with 4 N at 2.04 to 2.08 Å."}, "primitive_cell_Å": ["3.1071 0.0000 0.0000", "-1.5536 2.6908 0.0000", "0.0000 0.0000 4.9789"], "supercell_matrix": [[-4, 0, 0], [1, -2, 2], [2, 5, 0]], "nearest_image_Å": 12.4}, "run_times": ["r²SCAN relaxation in VASP, with core levels and a triplet's single point, 3 runs (160 atoms): 415 to 578 s each on 16 vCPUs (AMD EPYC, Intel Xeon).", "r²SCAN relaxation of the perfect cell in VASP, with core levels (160 atoms): 205 s on 16 vCPUs (AMD EPYC).", "r²SCAN single point in VASP, and its Bader charges in critic2, 4 runs (160 atoms): 194 to 417 s each on 16 vCPUs (AMD EPYC, Intel Xeon).", "r²SCAN single points without a core hole and with each, in VASP, from a semilocal warm-up, 4 runs (160 atoms): 313 to 1,053 s each on 16 vCPUs (AMD EPYC).", "HSE06 single point without a core hole, in VASP, from a semilocal warm-up, 4 runs (160 atoms): 433 to 687 s each on 16 vCPUs (AMD EPYC, Intel Xeon).", "HSE06 single point with a core hole, in VASP, from a semilocal warm-up, 6 runs (160 atoms): 378 to 920 s each on 16 vCPUs (AMD EPYC, Intel Xeon).", "PBEsol single points without a core hole and with each, in VASP, from a semilocal warm-up, 4 runs (160 atoms): 100 to 502 s each on 16 vCPUs (AMD EPYC, Intel Xeon).", "PBEsol single point without a core hole, in VASP, from a semilocal warm-up (160 atoms): 59 s on 16 vCPUs (Intel Xeon)."]}